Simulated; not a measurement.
{"formula": "NaLi2NpS4", "space_group": "I-4m2", "property": "altermagnetism and spin splitting", "method": {"name": "r²SCAN", "program": "dft", "known_error": "Its classing of a given order agreed with a second analysis for all 137 antiferromagnets in our tests, so it is as sure as the calculated order and structure."}, "notes": ["These values belong to the calculated collinear order, which may well not be the real one, and another order would have others.", "In the calculated order, spins are opposed in half of the Np–Np pairs at 5.43 Å and in half at 6.63 Å. The real crystal's pattern can be another.", "The values leave out spin–orbit coupling.", "The remaining notes are on the crystal's structure and ground state.", "A partly filled 5f shell has several states in r²SCAN, and a calculation can end in one that is up to 0.1 eV per atom above the lowest, with another gap and another ranking of the magnetic orders.", "The moments on neptunium are the spins alone, without the orbital moment, which opposes the spin and is usually as large or larger. The real moments on neptunium, and their order, may be quite different, or they may vanish.", "r²SCAN puts the filled 5f levels of neptunium too high and the empty ones too low, so the real gap may be much wider than r²SCAN's.", "With spin–orbit coupling a gap in r²SCAN is usually too narrow, so it needn't be nearer the real one than the gap without.", "r²SCAN can choose the wrong magnetic order, or give one to a crystal that really has none."], "caution": "The crystal's structure or ground state is in some doubt; see the notes after the results.", "structure": {"cell": {"a": 5.427, "c": 10.816}, "sites": [["Na", "2a", 0, 0, 0], ["Li", "2b", 0, 0, 0.5], ["Li", "2c", 0, 0.5, 0.25], ["Np", "2d", 0, 0.5, 0.75], ["S", "4e", 0, 0, 0.2591], ["S", "4f", 0, 0.5, 0.5207]], "relaxed_in": "r²SCAN", "starting_structure": "a calculated one from the Alexandria database"}, "values": {"is_altermagnet": false, "largest_spin_moment_within_a_sphere_μB": 2.3}, "ground_state": {"method": "r²SCAN", "program": "dft", "energy_above_hull_meV_per_atom": 91, "magnetic_order": "antiferromagnetic", "kind_of_order_is_decided_in_this_method": false}, "notes_on_the_results": {"notes": ["It isn't an altermagnet, since a translation takes one spin's atoms to the other's, which makes the two spins' bands the same at every k-point. None of the orders that were searched is one.", "The remaining notes are on the crystal's structure and ground state.", "The magnetic order is undecided, since the states that were compared may fill their orbitals differently.", "In its magnetic order, a distortion strains the crystal by up to 0.4%, which is averaged out in the structure that is given."]}}